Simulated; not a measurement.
{"formula": "K3InBr4", "space_group": "I4/mmm", "property": "spin–orbit splittings at the band edges", "method": {"name": "r²SCAN with spin–orbit coupling", "program": "dft", "known_error": "In our tests on 11 semiconductors with no atom heavier than tellurium, r²SCAN's split-off energies were typically 5% under the measured ones (in Carrier and Wei, arXiv:cond-mat/0403409), while its gaps are usually too narrow, and its spin splittings have had only one test against measurement (Sakano et al., arXiv:1205.3005)."}, "notes": ["The bands, and so the gap, were made self-consistent with spin–orbit coupling, with no atom moved.", "The crystal has an inversion, which with time reversal keeps every level twofold, so no band's spins are split.", "Coordinates of k are in the reciprocal axes of the conventional cell.", "The remaining notes are on the crystal's structure and ground state.", "The gap of a halide in r²SCAN+rVV10 is typically 25 to 35% too narrow, by our tests."], "structure": {"cell": {"a": 6.537, "c": 13.107}, "sites": [["K", "2a", 0, 0, 0], ["K", "4d", 0, 0.5, 0.25], ["In", "2b", 0, 0, 0.5], ["Br", "4c", 0, 0.5, 0], ["Br", "4e", 0, 0, 0.248]], "relaxed_in": "r²SCAN+rVV10", "starting_structure": "a calculated one from the Alexandria database"}, "values": {"r²SCAN_gap_without_the_coupling_eV": 2.61, "r²SCAN_gap_with_the_coupling_eV": 2.53, "valence_top_at": "zone-boundary point k = (0.5, 0.5, 0.5)", "conduction_bottom_at": "zone-boundary point k = (0.5, 0.5, 0)", "valence_spin_splitting_meV": 0, "valence_spin_splitting_coefficient_α_eV_Å": 0, "conduction_spin_splitting_meV": 0, "conduction_spin_splitting_coefficient_α_eV_Å": 0}, "ground_state": {"method": "r²SCAN+rVV10", "program": "dft", "energy_above_hull_meV_per_atom": 17, "magnetic_order": "none"}, "notes_on_the_results": {"notes": ["Without the coupling, neither edge is a threefold level that lies clear of the other bands, so no split-off energy is given."]}, "run_times": {"this_property": ["r²SCAN single point, 2 runs (8 atoms): 5 s (32 k-points) and 6 s (147 k-points) on 4 vCPUs (AMD EPYC).", "r²SCAN single point with band energies, 2 runs (8 atoms, 32 k-points): 8 s (bands at 18 k-points) and 11 s (bands at 41 k-points) on 4 vCPUs (Intel Xeon).", "r²SCAN+SOC single point with band energies (8 atoms, 32 k-points, with a search for the band edges over many further k-points): 23 s on 16 vCPUs (Intel Xeon).", "Together these used 8.1 vCPU-minutes."]}}